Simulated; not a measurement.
{"formula": "C9H13Cl2N3O", "space_group": "P-1", "property": "Bader charges", "method": {"name": "r²SCAN+rVV10, with Bader's analysis of the density", "program": "our DFT code", "known_error": "In our tests on over 100 crystals, our DFT code's and VASP's mean charges of an element differed by 0.01 e in the median, and by about 0.3 e at most, in perchlorates, where our DFT code's match a calculation with all the electrons."}, "notes": ["Sites are numbered by element in the order of the structure's list, and are given only where an element's atoms differ by 0.05 e or more.", "A Bader charge is not an oxidation state: in a salt it's usually smaller, and in an alloy it also counts how the atoms share the space.", "Our own script averages the atoms' charges, and gives any maximum of the density on a bond between two like atoms of a non-metal or metalloid to those atoms.", "The remaining notes are on the crystal's structure and ground state.", "In a crystal of molecules, the gap in r²SCAN+rVV10 was typically 35 to 45% narrower than by G₀W₀ in our tests."], "values": {"mean_charges_e": {"C": 0.15, "H": 0.34, "O": -1.26, "N": -1.0, "Cl": -0.77}, "charges_of_unlike_sites_e": {"C1": -0.02, "C2": 0.42, "C3": 0.47, "C4": -0.03, "C5": 0.01, "C6": 0.02, "C7": 0.52, "C8": -0.02, "C9": 0.03, "H1": 0.62, "H2": 0.09, "H3": 0.54, "H4": 0.62, "H5": 0.11, "H6": 0.47, "H7": 0.06, "H8": 0.54, "H9": 0.5, "H10": 0.17, "H11": 0.13, "H12": 0.49, "H13": 0.1, "N1": -0.82, "N2": -1.36, "N3": -0.83}, "mean_basin_volumes_Å3": {"C": 9.9, "H": 4.1, "O": 18.6, "N": 12.2, "Cl": 33.6}}, "structure": {"cell": {"a": 6.871, "b": 8.851, "c": 9.906, "alpha": 70.12, "beta": 89.28, "gamma": 70.41}, "sites": [["C", "2i", 0.0309, 0.1757, 0.4993], ["C", "2i", 0.0567, 0.1827, 0.7407], ["C", "2i", 0.1018, 0.6528, 0.3095], ["C", "2i", 0.1191, 0.6639, 0.5513], ["C", "2i", 0.1188, 0.0988, 0.6445], ["C", "2i", 0.1884, 0.5741, 0.4562], ["C", "2i", 0.319, 0.4117, 0.2588], ["C", "2i", 0.34, 0.4077, 0.5007], ["C", "2i", 0.4021, 0.3262, 0.4032], ["H", "2i", -0.0356, 0.7842, 0.8654], ["H", "2i", 0.0892, 0.1073, 0.4264], ["H", "2i", 0.1249, 0.6296, 0.107], ["H", "2i", 0.1706, 0.6164, 0.8938], ["H", "2i", 0.1854, 0.6011, 0.6635], ["H", "2i", 0.19, 0.1978, 0.9141], ["H", "2i", 0.2391, 0.9729, 0.68], ["H", "2i", 0.2262, 0.8601, 0.9275], ["H", "2i", 0.3254, 0.9222, 0.0465], ["H", "2i", 0.3636, 0.3592, 0.1741], ["H", "2i", 0.4055, 0.3437, 0.6133], ["H", "2i", 0.421, 0.9451, 0.8848], ["H", "2i", 0.5147, 0.197, 0.4377], ["O", "2i", 0.1056, 0.7218, 0.916], ["N", "2i", 0.1303, 0.1172, 0.8873], ["N", "2i", 0.1749, 0.568, 0.2169], ["N", "2i", 0.2864, 0.9503, 0.9375], ["Cl", "2i", 0.3361, 0.0067, 0.232], ["Cl", "2i", 0.3487, 0.3747, 0.9033]], "relaxed_in": "r²SCAN+rVV10", "starting_structure": "a measured one from the Crystallography Open Database"}, "ground_state": {"method": "r²SCAN+rVV10", "program": "our DFT code", "energy_above_hull_meV_per_atom": 202, "magnetic_order": "none"}, "run_times": {"this_property": ["Our DFT code, r²SCAN+rVV10 single point with Bader charges (56 atoms, 80 k-points): 30 s on 16 vCPUs (AMD EPYC)."]}}